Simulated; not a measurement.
{"formula": "FrCuCoS2", "space_group": "I-4m2", "property": "electric field gradients and quadrupole couplings", "method": {"name": "r²SCAN", "program": "dft", "known_error": "In our tests on 74 crystals, none a known magnet or with a U, 83 quadrupole couplings lay typically 10% from the measured ones, but small ones can be far off, and in four salts with nearly degenerate d orbitals Fe's Mössbauer splittings were mostly 1.6 to 3 times too large."}, "notes": ["The gradients are for atoms at rest. Vzz is the tensor's principal value of largest size. A coupling is the size of eQVzz/h, for the isotope's tabulated quadrupole moment Q (Stone, IAEA, INDC(NDS)-0833, 2021).", "We haven't compared a gradient at Fr with measurement, so the known error doesn't cover it.", "The gradients are those of the magnetic state, whose order, uneven filling of the orbitals or slight distortion can give a site a gradient or an asymmetry that the structure's symmetry forbids. Where it makes a site's atoms differ, the largest is given. An NQR line leaves out the hyperfine field of that order, which would split it.", "The values leave out spin–orbit coupling.", "The remaining notes are on the crystal's structure and ground state.", "Nearly all the compounds of Fr from which the hull is built are copies of like elements' compounds, so a missing competing phase is likelier than usual.", "r²SCAN's large moments can open a gap in a chalcogenide or pnictide of Fe, Co or Ni that is really a metal, as FeSe is, though a real gap may also be over twice as wide.", "r²SCAN can choose the wrong magnetic order, or give one to a crystal that really has none."], "caution": "Some of these results are doubtful; see the notes after them.", "structure": {"cell": {"a": 3.991, "c": 14.271}, "sites": [["Fr", "2a", 0, 0, 0], ["Cu", "2c", 0, 0.5, 0.25], ["Co", "2d", 0, 0.5, 0.75], ["S", "4e", 0, 0, 0.3371]], "relaxed_in": "r²SCAN", "starting_structure": "a guess, made by putting other elements into another crystal's structure, with its cell estimated from like compounds, by learned potentials and a fit to DFT's volumes"}, "values": {"sites": {"Fr": {"Vzz_1e21_V_per_m2": -17.0, "asymmetry": 0.01}, "Cu": {"Vzz_1e21_V_per_m2": 0.94, "asymmetry": 0.01, "Vzz_axis": "along c", "isotope": "63Cu", "quadrupole_coupling_size_MHz": 5.01, "highest_NQR_line_MHz": 2.51}, "Co": {"Vzz_1e21_V_per_m2": 2.97, "asymmetry": 0.01, "isotope": "59Co", "quadrupole_coupling_size_MHz": 30.1, "highest_NQR_line_MHz": 6.46}, "S": {"Vzz_1e21_V_per_m2": -2.21, "asymmetry": 0.91, "isotope": "33S", "quadrupole_coupling_size_MHz": 3.71, "highest_NQR_line_MHz": 2.09}}}, "ground_state": {"method": "r²SCAN", "program": "dft", "energy_above_hull_meV_per_atom": 1, "magnetic_order": "antiferromagnetic"}, "notes_on_the_results": {"notes": ["By Löwdin's projections, Cu's d orbitals hold 9.80 electrons, and dxy + dx²−y² − (dxz + dyz)/2 − dz² is −0.02, with z along the axis of Vzz. These counts move charge from anions to cations, so they compare only between sites with like neighbours, and to about 0.03 electron. A positive imbalance makes Vzz more positive, but uneven p orbitals, which aren't counted, often outweigh it.", "Where the asymmetry is near 1, Vzz's sign and axis say little."]}, "run_times": {"this_property": ["r²SCAN single point with electric field gradients (10 atoms, 160 k-points, spin-polarised): 1.8 min on 4 vCPUs (Intel Xeon).", "r²SCAN single point (10 atoms, 160 k-points, spin-polarised): 2.7 min on 4 vCPUs (Intel Xeon).", "Together these used 18 vCPU-minutes."]}}